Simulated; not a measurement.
{"formula": "Ba2SrI6", "space_group": "P-62m", "property": "spin–orbit splittings at the band edges", "method": {"name": "r²SCAN with spin–orbit coupling", "program": "dft", "known_error": "In our tests on 11 semiconductors with no atom heavier than tellurium, r²SCAN's split-off energies were typically 5% under the measured ones (in Carrier and Wei, arXiv:cond-mat/0403409), while its gaps are usually too narrow, and its spin splittings have had only one test against measurement (Sakano et al., arXiv:1205.3005)."}, "notes": ["The bands, and so the gap, were made self-consistent with spin–orbit coupling, with no atom moved.", "The remaining notes are on the crystal's structure and ground state.", "The gap of a halide in r²SCAN+rVV10 is typically 25 to 35% too narrow, by our tests.", "With spin–orbit coupling a gap in r²SCAN+rVV10 is usually too narrow, so it needn't be nearer the real one than the gap without."], "values": {"r²SCAN_gap_without_the_coupling_eV": 3.24, "r²SCAN_gap_with_the_coupling_eV": 2.91, "valence_top_at": "Γ", "conduction_bottom_at": "Γ", "valence_spin_splitting_meV": 0, "valence_spin_splitting_coefficient_α_eV_Å": "under 0.05", "conduction_spin_splitting_meV": 0, "conduction_spin_splitting_coefficient_α_eV_Å": "under 0.05"}, "structure": {"cell": {"a": 9.13, "c": 4.961}, "sites": [["Ba", "2c", "1/3", "2/3", 0], ["Sr", "1b", 0, 0, 0.5], ["I", "3f", 0.2505, 0, 0], ["I", "3g", 0.5934, 0, 0.5]], "relaxed_in": "r²SCAN+rVV10", "starting_structure": "a calculated one from the Materials Project"}, "ground_state": {"method": "r²SCAN+rVV10", "program": "dft", "energy_above_hull_meV_per_atom": 0, "magnetic_order": "none"}, "notes_on_the_results": {"notes": ["Without the coupling, the valence edge at Γ has three levels within 128 meV. With it, the second pair of levels there lies 61 meV lower than the first, and the third 862 meV lower. The closest fit to one threefold level has a split-off energy of 825 meV. That doesn't count as a value, since without the coupling another level lies 600 meV lower, and the coupling here may be strong enough to mingle the two.", "Without the coupling, the conduction edge isn't a threefold level that lies clear of the other bands, so it gets no split-off energy.", "Spins at the valence edge: the band's two branches lie within 1 meV of each other. Near Γ they have no splitting that is linear in k, or one with a coefficient under 0.05 eV Å. The fit gives about 0.015, which is too small to be resolved here.", "Spins at the conduction edge: the band's two branches lie within 1 meV of each other. Near Γ they have no splitting that is linear in k, or one with a coefficient under 0.05 eV Å."]}, "run_times": {"this_property": ["r²SCAN single point, 2 runs (9 atoms): 6 s (45 k-points) and 9 s (128 k-points) on 4 vCPUs (AMD EPYC).", "r²SCAN single point with band energies, 2 runs (9 atoms, 45 k-points): 7 s (bands at 9 k-points) and 21 s (bands at 49 k-points) on 4 vCPUs (Intel Xeon 6975P-C).", "r²SCAN+SOC single point with band energies (9 atoms, 45 k-points, with a search for the band edges over many further k-points): 37 s on 16 vCPUs (AMD EPYC).", "Together these used 13 vCPU-minutes."]}}